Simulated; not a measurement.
{"formula": "Ba(OH)2·3H2O", "space_group": "Pnma", "property": "Seebeck coefficient against doping and temperature", "of": {"carriers": "holes"}, "method": {"name": "Boltzmann equation at a constant relaxation time, on HSE06's bands with spin–orbit coupling, as our own script fitted them to its levels and r²SCAN's", "program": "The DFT code and BoltzTraP2 26.3.1", "known_error": "In our only tests with gaps over 1 eV in r²SCAN, on three oxides and TiCoSb, whose gaps reach 2.2 eV, it fell short of all 14 measured coefficients, typically by a third. Our checks add no k-points between the lines that a note describes, so a value can occasionally be off by several times what they show, above all where many bands cross near an edge, as in a supercell."}, "notes": ["Each mass is that of one parabolic band with as many holes and the same conductivity or Seebeck coefficient.", "The values without an axis are for grains of all orientations side by side.", "While one sign of carrier conducts, the coefficient depends on how the relaxation time changes with energy, and not on its length. The second set of values has scattering in proportion to the density of states, which in doped crystals missed measurements by more, nearly always falling short, and sometimes had the wrong sign.", "Doping only moves the Fermi level in the static crystal's bands, which is crude at 10²¹ per cm³. Phonon drag and polarons are left out, and whether the crystal can be so doped or so heated isn't calculated.", "The remaining notes are on the crystal's structure and ground state.", "The gap in r²SCAN+rVV10 is typically 20 to 30% too narrow, by our tests."], "caution": "Some of these results are doubtful; see the notes after them.", "values": {"net_doping_per_cm3": [1e+18, 1e+19, 1e+20, 1e+21], "seebeck_coefficient_microvolt_per_K": {"300 K": [742, 544, 347, 160], "600 K": [813, 615, 417, 220], "900 K": [851, 653, 455, 257]}, "seebeck_coefficient_with_scattering_by_density_of_states_microvolt_per_K": {"300 K": [687, 489, 291, 100], "600 K": [765, 567, 369, 173], "900 K": [813, 614, 416, 219]}, "seebeck_coefficient_by_axis_microvolt_per_K": {"a": {"300 K": [732, 534, 336, 147], "600 K": [814, 615, 417, 223], "900 K": [856, 658, 459, 262]}, "b": {"300 K": [723, 524, 327, 142], "600 K": [800, 602, 404, 208], "900 K": [844, 646, 447, 250]}, "c": {"300 K": [770, 572, 374, 182], "600 K": [824, 625, 427, 227], "900 K": [855, 656, 458, 259]}}, "conductivity_over_relaxation_time_1e18_per_ohm_m_s": {"300 K": [0.0035, 0.035, 0.35, 3.1], "600 K": [0.0022, 0.022, 0.21, 2.0], "900 K": [0.0015, 0.015, 0.15, 1.4]}, "conductivity_over_relaxation_time_by_axis_1e18_per_ohm_m_s": {"a": {"300 K": [0.0025, 0.025, 0.24, 2.1], "600 K": [0.0014, 0.014, 0.14, 1.3], "900 K": [0.001, 0.01, 0.099, 0.93]}, "b": {"300 K": [0.0043, 0.043, 0.42, 3.4], "600 K": [0.0023, 0.023, 0.22, 2.0], "900 K": [0.0015, 0.015, 0.15, 1.4]}, "c": {"300 K": [0.0039, 0.039, 0.39, 3.9], "600 K": [0.0028, 0.028, 0.28, 2.6], "900 K": [0.0019, 0.019, 0.19, 1.8]}}, "fermi_level_below_the_valence_band_top_eV": {"300 K": [-0.16, -0.1, -0.04, 0.03], "600 K": [-0.39, -0.27, -0.15, -0.03], "900 K": [-0.64, -0.46, -0.28, -0.1]}, "conductivity_mass_in_electron_masses": {"300 K": [7.9, 8.0, 8.0, 9.0], "600 K": [13, 13, 13, 14], "900 K": [19, 19, 19, 20]}, "seebeck_mass_in_electron_masses": {"300 K": [6.9, 6.9, 6.9, 6.7], "600 K": [5.9, 5.9, 5.9, 5.7], "900 K": [5.3, 5.3, 5.3, 5.2]}, "highest_power_factor_over_relaxation_time_1e10_W_per_m_K2_s": {"300 K": 8.1, "600 K": 9.5, "900 K": 9.1}, "doping_at_that_power_factor_per_cm3": {"300 K": 9e+20, "600 K": 1e+21, "900 K": 1e+21}, "seebeck_coefficient_at_that_power_factor_microvolt_per_K": {"300 K": 168, "600 K": 220, "900 K": 257}, "gap_of_these_bands_eV": 6.74}, "structure": {"cell": {"a": 7.527, "b": 11.192, "c": 5.876}, "sites": [["Ba", "4c", 0.0337, 0.25, 0.078], ["O", "4c", 0.3946, 0.25, 0.9733], ["O", "8d", 0.0586, 0.0784, 0.7561], ["O", "8d", 0.2273, 0.0971, 0.3673], ["H", "8d", 0.0391, 0.5225, 0.2592], ["H", "8d", 0.0482, 0.6801, 0.396], ["H", "8d", 0.1686, 0.0839, 0.5196], ["H", "8d", 0.1965, 0.525, 0.8348]], "relaxed_in": "r²SCAN+rVV10", "starting_structure": "a measured one from the Crystallography Open Database"}, "ground_state": {"method": "r²SCAN+rVV10", "program": "dft", "energy_above_hull_meV_per_atom": 0, "magnetic_order": "none"}, "notes_on_the_results": {"notes": ["The holes are so heavy that they may hop rather than move in bands, which the calculation assumes.", "The bands are r²SCAN's, corrected by a fit to HSE06's own levels at 35 k-points. Near the edges the fit misses a point that is left out of it by about 3 meV, on average.", "The bands have a gap of 6.74 eV, against a gap of 5.58 eV in r²SCAN with spin–orbit coupling.", "Within 0.3 eV of their top, the valence bands have maxima at Γ (one valley), at a point near k = (0, 0.5, 0.12) (2 valleys, 0.06 eV lower), at the zone-boundary point k = (0.5, 0, 0) (one valley, 0.07 eV lower), at the zone-boundary point k = (0, 0.5, 0) (one valley, shared by 2 bands, 0.08 eV lower) and further off at other points. Here k is in the reciprocal axes of the conventional cell. Valleys with a barrier of under 15 meV between them count as one. Where two bands cross, the interpolation can make the crossing look like a valley.", "The sums count the calculated bands' states within 1.2 eV of the band edges, with BoltzTraP2's limit on the Fermi function's argument (fd._FD_XMAX) set to 60. For the second set, our script finds the mean squared velocity at each energy in bins of 0.005 meV, on up to eight randomly shifted k-meshes.", "BoltzTraP2 interpolated the bands from 396 k-points that symmetry leaves distinct, and misses further points near the edges by about 1 meV. The crystal's lattice planes lie up to 11.2 Å apart, so each k-point near a band edge was put on a line of 16 across the zone, at right angles to those planes. As a check, the sums were repeated with lines of half as many, and with a Fourier series that is smoother from one line to the next, each time with other random shifts. That changes the given tables of Seebeck coefficients and conductivities by 5% or less, with a coefficient's size taken as at least 86 μV/K and at most 500.", "The highest power factor is sought among the dopings of 10¹⁷ to 10²¹ per cm³ that give the coefficient the carriers' own sign, and leave the Fermi level within 0.5 eV of the gap. At 600 and 900 K it is still rising at one of those limits."]}, "run_times": {"this_property": ["r²SCAN single point (56 atoms, 16 k-points): 19 s on 4 vCPUs (AMD EPYC).", "r²SCAN single point (56 atoms, 80 k-points): 10 s on 16 vCPUs (AMD EPYC).", "r²SCAN single point with band energies, 2 runs (56 atoms, 16 k-points): 8 s (bands at 4 k-points) and 24 s (bands at 58 k-points) on 16 vCPUs (AMD EPYC).", "r²SCAN+SOC single point with band energies, 5 runs (56 atoms, 16 k-points): from 31 s (bands at 5 k-points) to 89 s (bands at 24 k-points) on 16 vCPUs (Intel Xeon), summing to 4.5 min.", "Gaussian-process model of a hybrid's correction to the bands, 3 runs: 1 s each on 4 vCPUs (Intel Xeon), summing to 3 s.", "HSE06+SOC single point with band energies, 3 runs (56 atoms, 8 k-points, light settings): from 3.1 min to 4.4 min (both of those: bands at 9 k-points) on 32 vCPUs (Intel Xeon), summing to 11 min.", "r²SCAN+SOC single point with band energies, 4 runs (56 atoms, 16 k-points): from 86 s (bands at 79 k-points) to 8.9 min (bands at 80 k-points) on 16 vCPUs (Intel Xeon), summing to 13 min.", "BoltzTraP2, band interpolation and Boltzmann transport, 3 runs (56 atoms, 22 bands): from 38 s (214 irreducible k-points) to 43 s (396 irreducible k-points) on 4 vCPUs (AMD EPYC), summing to 2.0 min.", "BoltzTraP2, band interpolation and search for valleys (56 atoms, 22 bands, 85 irreducible k-points): 4 s on 4 vCPUs (AMD EPYC).", "Together these used 11 vCPU-hours."]}}